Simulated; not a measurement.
{"series": "Core levels after adsorption of EtCOOH on hydroxylated amorphous oxides", "what_changes": "the oxide", "about": "These values are gathered from the members' own records, and the series may have further members that aren't given here. A pair of members is compared in the methods that have both. The methods disagree on it if two put it in opposite orders, each by more than any stated margin, and it's otherwise too close to tell if one is within that margin. Signs are counted likewise. A percentage is null where the mean size is within the margin. Agreement between methods doesn't show that they're right.", "quantities": [{"quantity": "O 1s binding energy from the clean face's vacuum level, in eV", "methods_and_checks": ["Plane-wave PAW DFT in VASP 6.6.1, as the difference of total energies with and without a core hole, corrected on a surface for the hole's periodic images. Each functional takes the same structure, which r²SCAN+rVV10 in our DFT code relaxed, mostly from a learned potential's proposal. Each element's binding energies are tied to one measured line, so the functionals' agreement on their size shows little, and it's their changes between members that test them. The runs have a frozen core, and on our test molecules r²SCAN's 2p shifts of Al, Si, P and S were on average 6 to 7% larger than all-electron PySCF's, by up to 0.6 eV, and some metals' were off by as large a share or more. A small shift whose initial- and final-state parts nearly cancel can be off by a larger one. A member with unlike atoms of an element gives the sort that its note names. Unless the quantity names an element, that atom can be of another element from one member to the next, as the one that binds comes first. Outside metals each face has its own zero, its vacuum level, so a change of binding energy between faces includes that of their potentials, and spectra wouldn't show it as it stands. Members can differ in their site and coverage, and their own records have the known errors."], "members": [{"member": "amorphous Al₂O₃ with 7.2 OH per nm²", "note": "1s of O in EtCOOH, bonded to C, and to Al of the surface", "r²SCAN": 538.13, "HSE06": 538.12, "PBEsol": 538.1}, {"member": "amorphous SiO₂ with 4.1 OH per nm²", "note": "1s of O in EtCOOH (which has no bond to the surface), bonded to H and C; its sort is unchecked against measurements", "r²SCAN": 539.2, "HSE06": 539.2, "PBEsol": 539.13}, {"member": "amorphous HfO₂ with 6.7 OH per nm²", "note": "1s of O in EtCOOH, bonded to C, and to Hf of the surface; its sort is unchecked against measurements", "r²SCAN": 537.32, "HSE06": 537.33, "PBEsol": 537.28}]}, {"quantity": "shift from free EtCOOH's O bonded to C, in eV", "methods_and_checks": ["Plane-wave PAW DFT in VASP 6.6.1, as the difference of total energies with and without a core hole, corrected on a surface for the hole's periodic images. Each functional takes the same structure, which r²SCAN+rVV10 in our DFT code relaxed, mostly from a learned potential's proposal. Each element's binding energies are tied to one measured line, so the functionals' agreement on their size shows little, and it's their changes between members that test them. The runs have a frozen core, and on our test molecules r²SCAN's 2p shifts of Al, Si, P and S were on average 6 to 7% larger than all-electron PySCF's, by up to 0.6 eV, and some metals' were off by as large a share or more. A small shift whose initial- and final-state parts nearly cancel can be off by a larger one. A member with unlike atoms of an element gives the sort that its note names. Unless the quantity names an element, that atom can be of another element from one member to the next, as the one that binds comes first. Outside metals each face has its own zero, its vacuum level, so a change of binding energy between faces includes that of their potentials, and spectra wouldn't show it as it stands. Members can differ in their site and coverage, and their own records have the known errors."], "members": [{"member": "amorphous Al₂O₃ with 7.2 OH per nm²", "note": "1s of O in EtCOOH, bonded to C, and to Al of the surface; counted from free EtCOOH's O bonded to C", "r²SCAN": 0.07, "HSE06": 0.07, "PBEsol": -0.02}, {"member": "amorphous SiO₂ with 4.1 OH per nm²", "note": "1s of O in EtCOOH (which has no bond to the surface), bonded to C; counted from free EtCOOH's O bonded to C; its sort is unchecked against measurements", "r²SCAN": -0.35, "HSE06": -0.38, "PBEsol": -0.42}, {"member": "amorphous HfO₂ with 6.7 OH per nm²", "note": "1s of O in EtCOOH, bonded to C, and to Hf of the surface; counted from free EtCOOH's O bonded to C; its sort is unchecked against measurements", "r²SCAN": -0.74, "HSE06": -0.73, "PBEsol": -0.85}], "agreement": {"margin": 0.1, "all methods": {"on_each_member's_sign": {"agree": 2, "disagree": 0, "too_close_to_tell": 1}, "on_each_pair's_order": {"agree": 3, "disagree": 0}}, "HSE06 against r²SCAN": {"on_each_member's_sign": {"agree": 2, "disagree": 0, "too_close_to_tell": 1}, "on_each_pair's_order": {"agree": 3, "disagree": 0}, "mean_difference": -0.00667, "mean_absolute_difference_as_percent_of_the_mean_size": 3.4, "mean_absolute_difference_in_changes_between_members_as_percent_of_their_mean_size": 4.9}, "PBEsol against r²SCAN": {"on_each_member's_sign": {"agree": 2, "disagree": 0, "too_close_to_tell": 1}, "on_each_pair's_order": {"agree": 3, "disagree": 0}, "mean_difference": -0.09, "mean_absolute_difference_as_percent_of_the_mean_size": 23.3, "mean_absolute_difference_in_changes_between_members_as_percent_of_their_mean_size": 4.9}}}, {"quantity": "C 1s binding energy from the clean face's vacuum level, in eV", "methods_and_checks": ["Plane-wave PAW DFT in VASP 6.6.1, as the difference of total energies with and without a core hole, corrected on a surface for the hole's periodic images. Each functional takes the same structure, which r²SCAN+rVV10 in our DFT code relaxed, mostly from a learned potential's proposal. Each element's binding energies are tied to one measured line, so the functionals' agreement on their size shows little, and it's their changes between members that test them. The runs have a frozen core, and on our test molecules r²SCAN's 2p shifts of Al, Si, P and S were on average 6 to 7% larger than all-electron PySCF's, by up to 0.6 eV, and some metals' were off by as large a share or more. A small shift whose initial- and final-state parts nearly cancel can be off by a larger one. A member with unlike atoms of an element gives the sort that its note names. Unless the quantity names an element, that atom can be of another element from one member to the next, as the one that binds comes first. Outside metals each face has its own zero, its vacuum level, so a change of binding energy between faces includes that of their potentials, and spectra wouldn't show it as it stands. Members can differ in their site and coverage, and their own records have the known errors."], "members": [{"member": "amorphous Al₂O₃ with 7.2 OH per nm²", "note": "1s of C in EtCOOH, bonded to 2 O and C; its own record has a doubt. Its energy was slow to settle, probably as electrons drifted into a level that the hole pulls down, so every functional's value may include some or all of that transfer. Its values, but for PBEsol's, are from a second start, which stops sooner, with less transfer of electrons, and where a transfer is real the first may be the better.", "HSE06": 295.24, "PBEsol": 294.72}, {"member": "amorphous SiO₂ with 4.1 OH per nm²", "note": "1s of C in EtCOOH (which has no bond to the surface), bonded to 2 O and C; its sort is unchecked against measurements", "r²SCAN": 294.57, "HSE06": 294.81, "PBEsol": 294.39}, {"member": "amorphous HfO₂ with 6.7 OH per nm²", "note": "1s of C in EtCOOH, bonded to 2 O and C; its own record has a doubt; its sort is unchecked against measurements. Its energy was slow to settle, probably as electrons drifted into a level that the hole pulls down, so every functional's value may include some or all of that transfer.", "HSE06": 294.2, "PBEsol": 293.59}]}, {"quantity": "shift from free EtCOOH's C bonded to 2 O and C, in eV", "methods_and_checks": ["Plane-wave PAW DFT in VASP 6.6.1, as the difference of total energies with and without a core hole, corrected on a surface for the hole's periodic images. Each functional takes the same structure, which r²SCAN+rVV10 in our DFT code relaxed, mostly from a learned potential's proposal. Each element's binding energies are tied to one measured line, so the functionals' agreement on their size shows little, and it's their changes between members that test them. The runs have a frozen core, and on our test molecules r²SCAN's 2p shifts of Al, Si, P and S were on average 6 to 7% larger than all-electron PySCF's, by up to 0.6 eV, and some metals' were off by as large a share or more. A small shift whose initial- and final-state parts nearly cancel can be off by a larger one. A member with unlike atoms of an element gives the sort that its note names. Unless the quantity names an element, that atom can be of another element from one member to the next, as the one that binds comes first. Outside metals each face has its own zero, its vacuum level, so a change of binding energy between faces includes that of their potentials, and spectra wouldn't show it as it stands. Members can differ in their site and coverage, and their own records have the known errors."], "members": [{"member": "amorphous Al₂O₃ with 7.2 OH per nm²", "note": "1s of C in EtCOOH, bonded to 2 O and C; counted from free EtCOOH's C bonded to 2 O and C; its own record has a doubt. Its energy was slow to settle, probably as electrons drifted into a level that the hole pulls down, so every functional's value may include some or all of that transfer. Its values, but for PBEsol's, are from a second start, which stops sooner, with less transfer of electrons, and where a transfer is real the first may be the better.", "HSE06": 0.05, "PBEsol": -0.15}, {"member": "amorphous SiO₂ with 4.1 OH per nm²", "note": "1s of C in EtCOOH (which has no bond to the surface), bonded to 2 O and C; counted from free EtCOOH's C bonded to 2 O and C; its sort is unchecked against measurements", "r²SCAN": -0.39, "HSE06": -0.38, "PBEsol": -0.48}, {"member": "amorphous HfO₂ with 6.7 OH per nm²", "note": "1s of C in EtCOOH, bonded to 2 O and C; counted from free EtCOOH's C bonded to 2 O and C; its own record has a doubt; its sort is unchecked against measurements. Its energy was slow to settle, probably as electrons drifted into a level that the hole pulls down, so every functional's value may include some or all of that transfer.", "HSE06": -1.0, "PBEsol": -1.29}]}, {"quantity": "shift from free EtCOOH's O bonded to H and C, in eV", "methods_and_checks": ["Plane-wave PAW DFT in VASP 6.6.1, as the difference of total energies with and without a core hole, corrected on a surface for the hole's periodic images. Each functional takes the same structure, which r²SCAN+rVV10 in our DFT code relaxed, mostly from a learned potential's proposal. Each element's binding energies are tied to one measured line, so the functionals' agreement on their size shows little, and it's their changes between members that test them. The runs have a frozen core, and on our test molecules r²SCAN's 2p shifts of Al, Si, P and S were on average 6 to 7% larger than all-electron PySCF's, by up to 0.6 eV, and some metals' were off by as large a share or more. A small shift whose initial- and final-state parts nearly cancel can be off by a larger one. A member with unlike atoms of an element gives the sort that its note names. Unless the quantity names an element, that atom can be of another element from one member to the next, as the one that binds comes first. Outside metals each face has its own zero, its vacuum level, so a change of binding energy between faces includes that of their potentials, and spectra wouldn't show it as it stands. Members can differ in their site and coverage, and their own records have the known errors."], "members": [{"member": "amorphous Al₂O₃ with 7.2 OH per nm²", "note": "1s of O in EtCOOH, bonded to H and C; counted from free EtCOOH's O bonded to H and C", "r²SCAN": -0.95, "HSE06": -0.93, "PBEsol": -1.03}, {"member": "amorphous SiO₂ with 4.1 OH per nm²", "note": "1s of O in EtCOOH (which has no bond to the surface), bonded to H and C; counted from free EtCOOH's O bonded to H and C; its sort is unchecked against measurements", "r²SCAN": -0.81, "HSE06": -0.82, "PBEsol": -0.88}, {"member": "amorphous HfO₂ with 6.7 OH per nm²", "note": "1s of O in EtCOOH, bonded to H and C; counted from free EtCOOH's O bonded to H and C; its sort is unchecked against measurements", "r²SCAN": -1.73, "HSE06": -1.72, "PBEsol": -1.83}], "agreement": {"margin": 0.1, "all methods": {"on_each_member's_sign": {"agree": 3, "disagree": 0}, "on_each_pair's_order": {"agree": 3, "disagree": 0}}, "HSE06 against r²SCAN": {"on_each_member's_sign": {"agree": 3, "disagree": 0}, "on_each_pair's_order": {"agree": 3, "disagree": 0}, "mean_difference": 0.00667, "mean_absolute_difference_as_percent_of_the_mean_size": 1.1, "mean_absolute_difference_in_changes_between_members_as_percent_of_their_mean_size": 3.3}, "PBEsol against r²SCAN": {"on_each_member's_sign": {"agree": 3, "disagree": 0}, "on_each_pair's_order": {"agree": 3, "disagree": 0}, "mean_difference": -0.0833, "mean_absolute_difference_as_percent_of_the_mean_size": 7.2, "mean_absolute_difference_in_changes_between_members_as_percent_of_their_mean_size": 3.3}}}, {"quantity": "shift from free EtCOOH's C bonded to 3 H and C, in eV", "methods_and_checks": ["Plane-wave PAW DFT in VASP 6.6.1, as the difference of total energies with and without a core hole, corrected on a surface for the hole's periodic images. Each functional takes the same structure, which r²SCAN+rVV10 in our DFT code relaxed, mostly from a learned potential's proposal. Each element's binding energies are tied to one measured line, so the functionals' agreement on their size shows little, and it's their changes between members that test them. The runs have a frozen core, and on our test molecules r²SCAN's 2p shifts of Al, Si, P and S were on average 6 to 7% larger than all-electron PySCF's, by up to 0.6 eV, and some metals' were off by as large a share or more. A small shift whose initial- and final-state parts nearly cancel can be off by a larger one. A member with unlike atoms of an element gives the sort that its note names. Unless the quantity names an element, that atom can be of another element from one member to the next, as the one that binds comes first. Outside metals each face has its own zero, its vacuum level, so a change of binding energy between faces includes that of their potentials, and spectra wouldn't show it as it stands. Members can differ in their site and coverage, and their own records have the known errors."], "members": [{"member": "amorphous Al₂O₃ with 7.2 OH per nm²", "note": "1s of C in EtCOOH, bonded to 3 H and C; counted from free EtCOOH's C bonded to 3 H and C", "r²SCAN": -0.38, "HSE06": -0.36, "PBEsol": -0.46}, {"member": "amorphous SiO₂ with 4.1 OH per nm²", "note": "1s of C in EtCOOH (which has no bond to the surface), bonded to 3 H and C; counted from free EtCOOH's C bonded to 3 H and C; its sort is unchecked against measurements", "r²SCAN": -0.96, "HSE06": -0.97, "PBEsol": -1.03}, {"member": "amorphous HfO₂ with 6.7 OH per nm²", "note": "1s of C in EtCOOH, bonded to 3 H and C; counted from free EtCOOH's C bonded to 3 H and C; its sort is unchecked against measurements", "r²SCAN": -0.76, "HSE06": -0.73, "PBEsol": -0.85}], "agreement": {"margin": 0.1, "all methods": {"on_each_member's_sign": {"agree": 3, "disagree": 0}, "on_each_pair's_order": {"agree": 3, "disagree": 0}}, "HSE06 against r²SCAN": {"on_each_member's_sign": {"agree": 3, "disagree": 0}, "on_each_pair's_order": {"agree": 3, "disagree": 0}, "mean_difference": 0.0133, "mean_absolute_difference_as_percent_of_the_mean_size": 2.9, "mean_absolute_difference_in_changes_between_members_as_percent_of_their_mean_size": 6.9}, "PBEsol against r²SCAN": {"on_each_member's_sign": {"agree": 3, "disagree": 0}, "on_each_pair's_order": {"agree": 3, "disagree": 0}, "mean_difference": -0.08, "mean_absolute_difference_as_percent_of_the_mean_size": 11.4, "mean_absolute_difference_in_changes_between_members_as_percent_of_their_mean_size": 3.4}}}, {"quantity": "shift from free EtCOOH's C bonded to 2 H and 2 C, in eV", "methods_and_checks": ["Plane-wave PAW DFT in VASP 6.6.1, as the difference of total energies with and without a core hole, corrected on a surface for the hole's periodic images. Each functional takes the same structure, which r²SCAN+rVV10 in our DFT code relaxed, mostly from a learned potential's proposal. Each element's binding energies are tied to one measured line, so the functionals' agreement on their size shows little, and it's their changes between members that test them. The runs have a frozen core, and on our test molecules r²SCAN's 2p shifts of Al, Si, P and S were on average 6 to 7% larger than all-electron PySCF's, by up to 0.6 eV, and some metals' were off by as large a share or more. A small shift whose initial- and final-state parts nearly cancel can be off by a larger one. A member with unlike atoms of an element gives the sort that its note names. Unless the quantity names an element, that atom can be of another element from one member to the next, as the one that binds comes first. Outside metals each face has its own zero, its vacuum level, so a change of binding energy between faces includes that of their potentials, and spectra wouldn't show it as it stands. Members can differ in their site and coverage, and their own records have the known errors."], "members": [{"member": "amorphous Al₂O₃ with 7.2 OH per nm²", "note": "1s of C in EtCOOH, bonded to 2 H and 2 C; counted from free EtCOOH's C bonded to 2 H and 2 C", "r²SCAN": -0.26, "HSE06": -0.23, "PBEsol": -0.35}, {"member": "amorphous SiO₂ with 4.1 OH per nm²", "note": "1s of C in EtCOOH (which has no bond to the surface), bonded to 2 H and 2 C; counted from free EtCOOH's C bonded to 2 H and 2 C; its sort is unchecked against measurements", "r²SCAN": -0.86, "HSE06": -0.86, "PBEsol": -0.92}, {"member": "amorphous HfO₂ with 6.7 OH per nm²", "note": "1s of C in EtCOOH, bonded to 2 H and 2 C; counted from free EtCOOH's C bonded to 2 H and 2 C; its sort is unchecked against measurements", "r²SCAN": -0.87, "HSE06": -0.84, "PBEsol": -0.97}], "agreement": {"margin": 0.1, "all methods": {"on_each_member's_sign": {"agree": 3, "disagree": 0}, "on_each_pair's_order": {"agree": 2, "disagree": 0, "too_close_to_tell": 1}}, "HSE06 against r²SCAN": {"on_each_member's_sign": {"agree": 3, "disagree": 0}, "on_each_pair's_order": {"agree": 2, "disagree": 0, "too_close_to_tell": 1}, "mean_difference": 0.02, "mean_absolute_difference_as_percent_of_the_mean_size": 3.0, "mean_absolute_difference_in_changes_between_members_as_percent_of_their_mean_size": 4.9}, "PBEsol against r²SCAN": {"on_each_member's_sign": {"agree": 3, "disagree": 0}, "on_each_pair's_order": {"agree": 2, "disagree": 0, "too_close_to_tell": 1}, "mean_difference": -0.0833, "mean_absolute_difference_as_percent_of_the_mean_size": 12.6, "mean_absolute_difference_in_changes_between_members_as_percent_of_their_mean_size": 6.6}}}, {"quantity": "shift from the substrate's own line, of a surface atom that the species has changed, in eV", "methods_and_checks": ["Plane-wave PAW DFT in VASP 6.6.1, as the difference of total energies with and without a core hole, corrected on a surface for the hole's periodic images. Each functional takes the same structure, which r²SCAN+rVV10 in our DFT code relaxed, mostly from a learned potential's proposal. Each element's binding energies are tied to one measured line, so the functionals' agreement on their size shows little, and it's their changes between members that test them. The runs have a frozen core, and on our test molecules r²SCAN's 2p shifts of Al, Si, P and S were on average 6 to 7% larger than all-electron PySCF's, by up to 0.6 eV, and some metals' were off by as large a share or more. A small shift whose initial- and final-state parts nearly cancel can be off by a larger one. A member with unlike atoms of an element gives the sort that its note names. Unless the quantity names an element, that atom can be of another element from one member to the next, as the one that binds comes first. Outside metals each face has its own zero, its vacuum level, so a change of binding energy between faces includes that of their potentials, and spectra wouldn't show it as it stands. Members can differ in their site and coverage, and their own records have the known errors."], "members": [{"member": "amorphous Al₂O₃ with 7.2 OH per nm²", "note": "2p3/2 of surface Al bonded to 5 O, and to O of the species", "r²SCAN": 0.68, "HSE06": 0.7, "PBEsol": 0.65}, {"member": "amorphous HfO₂ with 6.7 OH per nm²", "note": "4f7/2 of surface Hf bonded to 6 O, and to O of the species; its sort is unchecked against measurements", "r²SCAN": 0.39, "HSE06": 0.41, "PBEsol": 0.36}], "agreement": {"margin": 0.1, "all methods": {"on_each_member's_sign": {"agree": 2, "disagree": 0}, "on_each_pair's_order": {"agree": 1, "disagree": 0}}, "HSE06 against r²SCAN": {"on_each_member's_sign": {"agree": 2, "disagree": 0}, "on_each_pair's_order": {"agree": 1, "disagree": 0}, "mean_difference": 0.02, "mean_absolute_difference_as_percent_of_the_mean_size": 3.7, "mean_absolute_difference_in_changes_between_members_as_percent_of_their_mean_size": 0.0}, "PBEsol against r²SCAN": {"on_each_member's_sign": {"agree": 2, "disagree": 0}, "on_each_pair's_order": {"agree": 1, "disagree": 0}, "mean_difference": -0.03, "mean_absolute_difference_as_percent_of_the_mean_size": 5.6, "mean_absolute_difference_in_changes_between_members_as_percent_of_their_mean_size": 0.0}}}]}